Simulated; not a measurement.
{"formula": "Ni3TeO6", "space_group": "R3", "property": "relaxed structure and ground state", "method": {"name": "r²SCANh", "program": "dft", "in_general": "The crystal is relaxed with density functional theory in a plane-wave PAW code, using r²SCANh, a hybrid of r²SCAN with a tenth of exact exchange, with spin. DFT starts from a learned potential's guess (PET-MAD or PET-OMat) where that lies near the starting structure, and from the starting structure too where the guess goes far. A few collinear magnetic orders are tried wherever a moment survives, and the relaxation keeps the starting symmetry unless such an order lowers it. All this is at 0 K, for perfectly ordered crystals, without zero-point energy, spin–orbit coupling, a Hubbard U or long-range dispersion forces. Here r²SCAN relaxes each crystal first and searches its magnetic orders. r²SCANh then relaxes it again on a coarser k-mesh, and its energy is corrected to the usual mesh by the change that r²SCAN shows between the two. That leaves an error of about 2 meV per atom in an insulator, and up to 20 in a metal. Where both functionals give a crystal no moments and a gap of over 0.15 eV, and r²SCAN shows that the coarser mesh displaces its structure, that is corrected in the same way.", "caveats": ["Elemental Ni's magnetic order and energy are in doubt, since its d orbitals have several states. In our tests in HSE06, a ferromagnet of lower symmetry lay 0.05 eV per atom below the cubic one that was compared."]}, "notes": ["Elemental Ni's magnetic order and energy are in doubt, since its d orbitals have several states. In our tests in HSE06, a ferromagnet of lower symmetry lay 0.05 eV per atom below the cubic one that was compared."], "values": {"volume_Å3_per_atom": 10.28, "density_g_per_cm3": 6.45, "formation_energy_eV_per_atom": -1.364, "band_gap_eV": 3.08, "least_direct_gap_eV": 3.15, "magnetic_order": "antiferromagnetic", "net_spin_moment_μB_per_formula_unit": 0.0, "largest_atomic_spin_moment_μB": 1.69}, "structure": {"cell": {"a": 5.091, "c": 13.743}, "sites": [["Ni", "3a", 0, 0, 0], ["Ni", "3a", 0, 0, 0.2022], ["Ni", "3a", 0, 0, 0.4934], ["Te", "3a", 0, 0, 0.6938], ["O", "9b", 0.0306, 0.6915, 0.7639], ["O", "9b", 0.0406, 0.3704, 0.2694]], "relaxed_in": "r²SCANh", "starting_structure": "a measured one from the Crystallography Open Database", "before_relaxation": {"space_group": "R3", "cell": {"a": 5.109, "c": 13.767}, "sites": [["Ni", "3a", 0, 0, 0], ["Ni", "3a", 0, 0, 0.2017], ["Ni", "3a", 0, 0, 0.4939], ["Te", "3a", 0, 0, 0.6958], ["O", "9b", 0.032, 0.6917, 0.7659], ["O", "9b", 0.04, 0.3702, 0.2718]]}}, "measured": ["Measured at 292 K: a = 5.109 Å and c = 13.767 Å (Becker and Berger, Acta Crystallographica E, 2006; COD 2211031). The relaxed volume is 0.9% smaller. In the measured cell, the relaxed fractional coordinates put every atom within 0.03 Å of its measured place."], "notes_on_the_results": {"notes": ["Relaxed Ni₃TeO₆: space group R3, 10 atoms in the primitive cell, 10.28 Å³ per atom, 6.45 g/cm³", "Neighbours: Ni1 has 6 O (3 at 2.02 and 3 at 2.09 Å) [NiO₆ octahedron, angles 81 to 102°]. Ni2 has 6 O (3 at 2.02 and 3 at 2.16 Å) [NiO₆ octahedron, angles 80 to 101°]. Ni3 has 6 O (3 at 2.03 and 3 at 2.12 Å) [NiO₆ octahedron, angles 75 to 103°]. Te has 6 O (3 at 1.91 and 3 at 1.95 Å) [TeO₆ octahedron, angles 83 to 97°]. O1 has 1 Te at 1.91 Å and 3 Ni (1 at 2.03, 1 at 2.09 and 1 at 2.16 Å). O2 has 1 Te at 1.95 Å and 3 Ni (2 at 2.02 and 1 at 2.12 Å). The shortest Ni–Ni distance is 2.78 Å.", "Formation energy: −1.364 eV per atom, from ferromagnetic fcc Ni (space group Fm-3m), trigonal Te (space group P3_121) and O₂ molecules.", "Magnetism: undecided, since the lowest states are too close to rank with confidence. One has a net moment of 2.0 μB per formula unit, and the results here are for another, which is antiferromagnetic, with no net moment. That doubt is from r²SCAN's search. Spins are parallel out to 3.00 Å, and opposed in all of the Ni1–Ni2 pairs at 3.45 Å and in none of the Ni1–Ni3 pairs at 3.67 Å. The spins form (001) layers 2.1 to 2.5 Å apart, two up and two down. The moments within atomic spheres, whose radii are about 0.4 of each atom's shortest bond and so grow with it, are Ni1 ±1.67, Ni2 ±1.69, Ni3 ±1.68, O1 ±0.11, O2 ±0.04 μB. r²SCAN searched the magnetic orders from 17 collinear starts, and its best with opposed spins was then relaxed in r²SCANh, as were parallel spins. In r²SCANh it lies 9.5 meV per Ni below them. In r²SCAN itself, the best order with opposed spins lies 17.8 meV per Ni below parallel spins.", "r²SCAN had relaxed the crystal to 10.34 Å³ per atom.", "Band gap (r²SCANh): 3.08 eV, indirect. The least direct gap is 3.15 eV. That is in the zone of the magnetic cell, which is twice as large as the crystal's primitive cell and folds its bands. On this structure r²SCAN's gap is 1.92 eV, and its least direct gap is 1.99 eV."]}, "run_times": {"this_calculation": ["r²SCAN single point, 24 runs: from 4 s (10 atoms, 4×4×4 k-mesh, light settings) to 2.6 min (20 atoms, 256 k-points, spin-polarised) on 4 vCPUs, summing to 8.6 min.", "r²SCAN single point, 2 runs (spin-polarised): 7 s (10 atoms, 432 k-points) and 17 s (20 atoms, 242 k-points) on 16 vCPUs (AMD EPYC).", "r²SCAN relaxation, 3 runs (spin-polarised): from 10 s (10 atoms, 98 k-points, 5 steps) to 34 s (20 atoms, 49 k-points, 5 steps) on 4 vCPUs, summing to 67 s.", "r²SCANh single point, 2 runs (spin-polarised): 18 s (10 atoms, 4×4×4 k-mesh) and 30 s (20 atoms, 32 k-points) on 16 vCPUs (AMD EPYC).", "PBEsol+U single point, 2 runs (spin-polarised): 4 s (10 atoms, 3×3×3 k-mesh) and 20 s (20 atoms, 16 k-points) on 4 vCPUs (AMD EPYC).", "r²SCANh single point, 2 runs (spin-polarised): 37 s (10 atoms, 4×4×4 k-mesh) and 1.8 min (20 atoms, 32 k-points) on 16 vCPUs (AMD EPYC).", "r²SCANh relaxation, 2 runs (spin-polarised, 5 steps): 43 s (10 atoms, 4×4×4 k-mesh) and 70 s (20 atoms, 32 k-points) on 16 vCPUs (AMD EPYC).", "r²SCAN single point with band energies, 3 runs (20 atoms, 242 k-points, spin-polarised): from 12 s (bands at 15 k-points) to 39 s (bands at 47 k-points) on 16 vCPUs (AMD EPYC), summing to 69 s.", "r²SCANh single point with band energies (20 atoms, 32 k-points, bands at 2 k-points, spin-polarised): 45 s on 16 vCPUs (AMD EPYC).", "Together these used 2.6 vCPU-hours."]}}